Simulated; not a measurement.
{"formula": "K3Ta2AsSe11", "space_group": "Cc", "property": "an insulator's quasiparticle gap, as photoemission measures it", "method": {"name": "G₀W₀, starting from the crystal as relaxed in r²SCAN+rVV10", "program": "dft", "settings": {"start": "r²SCAN"}, "as_run": ["G₀W₀ from r²SCAN, by the DFT code, on the structure that r²SCAN+rVV10 relaxed in the DFT code, with the screening's full dependence on frequency and without spin–orbit coupling or phonons."], "by_quantity": ["band gap, least direct gap: G₀W₀ from r²SCAN"], "in_general": "One step of many-body perturbation theory corrects a starting functional's band edges for screened exchange and correlation. Excitons, phonons and spin–orbit coupling, which usually lower absorption edges, are left out. Started from r²SCAN it averaged 0.1 eV above 24 simple solids' measured gaps, and started from HSE06 0.3, scattering by 0.2. From r²SCAN, shallow filled d levels left gaps too narrow, by 1.4 eV in CuCl and 0.5 in ZnO, probably partly because our basis is incomplete. The DFT code calculates the quasiparticle levels. Our own scripts extrapolate them in plane waves and k-points, interpolate the corrections onto the crystal's denser bands, and for heavy atoms may estimate spin–orbit coupling from its effect in r²SCAN."}, "notes": ["G₀W₀ from r²SCAN, by the DFT code, on the structure that r²SCAN+rVV10 relaxed in the DFT code, with the screening's full dependence on frequency and without spin–orbit coupling or phonons."], "values": {"band_gap_by_G₀W₀_from_r²SCAN_in_eV": 2.33, "least_direct_gap_by_G₀W₀_from_r²SCAN_in_eV": 2.38, "excess_of_the_least_direct_gap_over_the_band_gap_by_G₀W₀_from_r²SCAN_in_eV": 0.05}, "structure": {"cell": {"a": 14.902, "b": 12.882, "c": 9.946, "beta": 100.61}, "sites": [["K", "4a", 0, 0.0674, 0], ["K", "4a", 0.1174, 0.417, 0.7547], ["K", "4a", 0.2431, 0.0751, 0.6626], ["Ta", "4a", 0.1988, 0.2286, 0.2728], ["Ta", "4a", 0.3832, 0.2921, 0.0878], ["As", "4a", 0.4604, 0.1495, 0.8173], ["Se", "4a", 0.0372, 0.1703, 0.6742], ["Se", "4a", 0.087, 0.3117, 0.0724], ["Se", "4a", 0.1174, 0.3497, 0.4268], ["Se", "4a", 0.1271, 0.076, 0.3299], ["Se", "4a", 0.2031, 0.2019, 0.0127], ["Se", "4a", 0.2986, 0.4656, 0.0264], ["Se", "4a", 0.3078, 0.4062, 0.2521], ["Se", "4a", 0.332, 0.248, 0.4838], ["Se", "4a", 0.3683, 0.1554, 0.2945], ["Se", "4a", 0.3915, 0.3159, 0.8284], ["Se", "4a", 0.395, 0.0922, 0.0123]], "relaxed_in": "r²SCAN+rVV10", "starting_structure": "a measured one from the Crystallography Open Database"}, "notes_on_the_results": {"notes": ["Band gap by G₀W₀: 2.33 eV, indirect, from the zone-boundary point k = (1, 0, 0) to a point near k = (0.85, 0, −0.58). At their nearest, the two edges' k-points lie 0.27 Å⁻¹ apart. The least direct gap is 2.38 eV, at a point near k = (0.73, 0.07, −0.58). Other k-points, in another valley or along a flat band, lie so near an edge in energy that whether the gap is direct is too close to tell. Taken at face value, the valence band is about as high at a point near k = (0.4, 0, 0.38) as at the zone-boundary point k = (1, 0, 0). Here k is in the reciprocal axes of the conventional cell.", "In r²SCAN without rVV10, G₀W₀'s two edge states lie 1.47 eV apart. With bare exact exchange in place of r²SCAN's exchange and correlation they would lie 7.2 eV apart, so screening takes back 4.9 eV. The quasiparticles' weights Z are 0.75 at the top and 0.76 at the bottom.", "Convergence: 8 k-points, with the screening and the empty bands cut off at 100 eV, give an unconverged 2.30 eV. Extrapolating the mesh, from 2 and 8 points, changes that by +0.01 eV. Extrapolating the basis, by runs with harder PAW files and cutoffs of up to 260 eV on a coarser mesh, and by a remainder that is fitted to higher cutoffs in small cells, changes it by +0.03 eV. The numerical error is about ±0.05 eV, mostly from the basis.", "Spin–orbit coupling narrows r²SCAN's gap by 0.04 eV, and with its effect on each edge G₀W₀ would give about 2.29 eV."], "on_the_method": {"caveats": ["The numerical error is about ±0.05 eV, mostly from the basis."], "uncertainty_of_the_calculation": {"band gap": "0.05 eV"}}}, "run_times": {"this_calculation": ["G₀W₀@r²SCAN quasiparticle energies with their ground state, 3 runs (34 atoms): from 29 s (1 k-point, 2,375 bands, 100 eV screening cutoff) to 41 s (1 k-point, 2,564 bands, 105 eV screening cutoff) on 16 vCPUs, summing to 1.9 min.", "G₀W₀@r²SCAN quasiparticle energies with their ground state, 3 runs (34 atoms): from 85 s (2×2×2 k-mesh, 2,375 bands, 100 eV screening cutoff) to 3.0 min (1 k-point, 9,204 bands, 260 eV screening cutoff) on 60 vCPUs (AMD EPYC), summing to 6.3 min.", "r²SCAN single point (34 atoms, 12 k-points): 39 s on 4 vCPUs (Intel Xeon).", "r²SCAN single point (34 atoms, 45 k-points): 57 s on 16 vCPUs (Intel Xeon).", "r²SCAN single point with band energies, 4 runs (34 atoms, 12 k-points): from 24 s (bands at 4 k-points) to 2.4 min (bands at 67 k-points) on 16 vCPUs, summing to 5.5 min.", "r²SCAN+SOC single point with band energies (34 atoms, 12 k-points, with a search for the band edges over many further k-points): 3.3 min on 16 vCPUs (Intel Xeon).", "r²SCAN+rVV10 single point with band energies (34 atoms, 12 k-points, bands at 4 k-points): 23 s on 16 vCPUs (Intel Xeon).", "Together these used 9.5 vCPU-hours."]}}